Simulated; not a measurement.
{"formula": "SrPdCl6", "space_group": "R-3m", "property": "phonon spectrum", "method": {"name": "harmonic phonons by finite displacements in r²SCAN+rVV10", "program": "Our DFT code for the forces and phonopy 4.13 for the interpolation, with our own scripts for the force constants and sums", "known_error": "In our tests of r²SCAN, 11 of 136 crystals with a measured structure had an imaginary mode, and in 7 crystals whose lowest mode was at 20i to 73i cm⁻¹, VASP's lay within 9 cm⁻¹ of it."}, "notes": ["The force constants are from frozen waves at 4 distinct wavevectors, on a superlattice that is at least 12 Å across.", "The LO–TO splitting is from Born charges and ε∞ found by perturbation theory in our DFT code with r²SCAN.", "The optical frequencies at Γ are without the shift of the longitudinal modes.", "The zone's boundary is listed only where a wave doubles the cell.", "The dispersion's lines are in the reciprocal axes of the conventional cell, and run from Γ up to the wave that doubles the primitive cell. A point with * is interpolated, which is least sure for the lowest branches, and can make a real mode imaginary. At ζ = 0 the longitudinal modes have their shift for that direction.", "A negative frequency is an imaginary one.", "Wavevectors q are in the reciprocal axes of the conventional cell. After ≡ comes the shortest equivalent one."], "caution": "Some of these results are doubtful; see the notes after them.", "values": {"has_imaginary_modes": true, "most_imaginary_frequency_cm-1": -58, "most_imaginary_at": "Γ", "highest_frequency_cm-1": 365, "optical_frequencies_at_gamma_cm-1": [-58, 24, 24, 91, 91, 118, 136, 158, 158, 165, 165, 169, 169, 186, 206, 301, 301, 322, 322, 326, 331], "highest_longitudinal_frequency_at_gamma_cm-1": 348, "frequencies_at_zone_boundary_cm-1": {"q = (0, 0, 3/2) ≡ (0, 1, 1/2)": [-26, -26, 62, 62, 62, 71, 98, 98, 100, 109, 154, 154, 155, 155, 173, 173, 189, 217, 302, 302, 320, 320, 328, 330], "q = (1/2, 0, 1/2)": [-23, -8, 18, 44, 46, 98, 100, 105, 110, 111, 153, 158, 159, 163, 177, 189, 194, 217, 286, 293, 321, 322, 359, 364], "q = (0, 1/2, 1) ≡ (1/2, 1/2, 0)": [10, 35, 39, 55, 66, 76, 85, 96, 101, 129, 147, 149, 158, 165, 178, 188, 196, 215, 285, 296, 320, 322, 359, 363]}, "dispersion_cm-1": {"(ζ, 0, 0)": {"ζ = 0": [-58, 0, 0, 0, 24, 61, 91, 91, 118, 136, 158, 158, 165, 167, 169, 169, 186, 206, 301, 301, 322, 326, 331, 348], "ζ = 3/8*": [-36, 13, 26, 37, 39, 66, 88, 93, 122, 122, 154, 157, 163, 164, 173, 177, 190, 210, 292, 296, 325, 329, 338, 355], "ζ = 3/4*": [12, 29, 51, 58, 60, 77, 84, 95, 105, 131, 150, 152, 156, 160, 182, 186, 193, 215, 286, 289, 315, 343, 349, 361], "ζ = 9/8*": [16, 25, 57, 61, 67, 72, 90, 96, 100, 134, 150, 151, 155, 159, 185, 188, 191, 216, 286, 288, 313, 346, 356, 357], "ζ = 3/2": [10, 35, 39, 55, 66, 76, 85, 96, 101, 129, 147, 149, 158, 165, 178, 188, 196, 215, 285, 296, 320, 322, 359, 363]}, "(ζ, ζ, 0)": {"ζ = 0": [-58, 0, 0, 0, 24, 61, 91, 91, 118, 136, 158, 158, 165, 167, 169, 169, 186, 206, 301, 301, 322, 326, 331, 348], "ζ = 1/6*": [-45, 7, 23, 25, 37, 64, 89, 92, 121, 127, 154, 160, 163, 165, 171, 174, 189, 209, 293, 301, 323, 327, 337, 352], "ζ = 1/4*": [-28, 14, 30, 31, 48, 69, 86, 94, 119, 124, 151, 159, 160, 165, 173, 179, 191, 211, 289, 300, 322, 324, 346, 356], "ζ = 1/3*": [-9, 33, 34, 36, 57, 75, 83, 94, 111, 127, 148, 156, 159, 165, 176, 184, 193, 213, 286, 298, 322, 322, 353, 360], "ζ = 1/2": [10, 35, 39, 55, 66, 76, 85, 96, 101, 129, 147, 149, 158, 165, 178, 188, 196, 215, 285, 296, 320, 322, 359, 363]}, "(0, 0, ζ)": {"ζ = 0": [-58, 0, 0, 0, 24, 24, 91, 91, 136, 146, 158, 158, 165, 165, 169, 169, 186, 206, 301, 301, 322, 322, 331, 346], "ζ = 3/8*": [-46, -10, -10, 44, 44, 77, 99, 99, 127, 128, 154, 154, 164, 164, 181, 181, 189, 213, 289, 289, 318, 345, 345, 355], "ζ = 3/4*": [22, 22, 34, 61, 61, 85, 96, 96, 110, 131, 152, 152, 159, 159, 188, 192, 192, 217, 285, 285, 311, 360, 360, 360], "ζ = 9/8*": [-7, -7, 62, 66, 70, 70, 94, 94, 98, 126, 151, 151, 155, 155, 184, 184, 188, 217, 289, 289, 314, 345, 345, 350], "ζ = 3/2": [-26, -26, 62, 62, 62, 71, 98, 98, 100, 109, 154, 154, 155, 155, 173, 173, 189, 217, 302, 302, 320, 320, 328, 330]}}, "density_of_states": {"bin_width_cm-1": 20, "percent_of_modes": [3, 4, 7, 5, 9, 6, 3, 12, 9, 9, 4, 0, 0, 0, 8, 3, 6, 6, 2], "percent_imaginary": 5.1}, "mean_frequency_cm-1": null, "zero_point_energy_meV_per_atom": null, "vibrational_entropy_J_per_K_mol_atoms": null, "isochoric_heat_capacity_J_per_K_mol_atoms": null}, "structure": {"cell": {"a": 9.48, "c": 7.606}, "sites": [["Sr", "3a", 0, 0, 0], ["Pd", "3b", 0, 0, 0.5], ["Cl", "18h", 0.1136, 0.8864, 0.6817]], "relaxed_in": "r²SCAN+rVV10", "starting_structure": "a calculated one, made by putting other elements into a structure from the Materials Project or the Crystallography Open Database and relaxing it with the learned potential PET-OMat"}, "ground_state": {"method": "r²SCAN+rVV10", "program": "our DFT code", "energy_above_hull_meV_per_atom": 64, "magnetic_order": "none"}, "notes_on_the_results": {"notes": ["There are imaginary modes at 3 of the 4 wavevectors that were calculated. The lowest calculated mode is 58i cm⁻¹ at Γ. It has 100% of its kinetic energy on Cl, and moves the atoms mostly perpendicular to c. Cl moves furthest. So the crystal would distort at 0 K, unless zero-point motion prevents it. Heat can make such a structure stable, which harmonic phonons can't show.", "The sums over the modes don't count as values, since they need every mode to be real. With every imaginary mode, which is 5.1% of all, taken as a real one of the same size, the sums over the zone give a mean frequency of 167 cm⁻¹, a zero-point energy of 31.0 meV per atom, and at 298 K an entropy of 38.8 and a heat capacity of 23.2 J/(K·mol of atoms). The lowest gap in the spectrum runs from 196 to 206 cm⁻¹.", "The remaining notes are on the crystal's structure and ground state.", "The crystal's relaxation moved far from the starting structure.", "The crystal lies 64 meV per atom above another structure of this formula, one from Alexandria in space group C2/c.", "In our tests on compounds of Rh, Ir, Pd, Pt or Au with oxygen or a halogen, so narrow a gap in r²SCAN+rVV10 was typically 45 to 65% narrower than HSE06's, which may itself be too wide."]}, "run_times": {"this_property": ["Our DFT code, r²SCAN+rVV10 single point (8 atoms, 432 k-points): 11 s on 4 vCPUs (AMD EPYC).", "Our DFT code, r²SCAN+rVV10 single point, 27 runs: from 11 s to 40 s (both of those: 8 atoms, 432 k-points) on 16 vCPUs, summing to 10 min.", "Our DFT code, r²SCAN DFPT permittivity and Born charges with their ground state (8 atoms, 5×5×5 k-mesh, 7×7×7 k-mesh for the density and further k-points of its own for the field's response): 40 s on 16 vCPUs (Intel Xeon).", "phonopy, phonon spectrum and thermal properties from given force constants (8 atoms): 2 s on 4 vCPUs (Intel Xeon).", "phonopy, phonon density of states from given force constants (8 atoms): 1 s on 4 vCPUs (Intel Xeon).", "phonopy, phonon dispersion from given force constants (8 atoms): 1 s on 4 vCPUs (Intel Xeon).", "Together these used 2.9 vCPU-hours."]}}